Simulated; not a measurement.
{"formula": "C12H12O6P2Pb", "space_group": "C2/c", "property": "band gap", "method": {"name": "HSE06, without phonons or spin–orbit coupling, but for the values that name the coupling", "program": "dft", "known_error": "In our tests on crystals other than halides to which it gave 4 to 6 eV, HSE06 missed 14 measured band gaps by 0.4 eV on average, nearly always too narrow, and 28 edges of absorption by as much, either way."}, "notes": ["HSE06's band edges were sought on its k-mesh, at points where the ground state's bands lie at or near their edges, and where its own levels pointed to a narrower gap. So a place that symmetry doesn't fix is usually taken from those bands, and is only rough.", "The change that spin–orbit coupling makes to the gap is from HSE06 made self-consistent with it.", "Coordinates of k are in the reciprocal axes of the conventional cell."], "structure": {"cell": {"a": 31.244, "b": 5.463, "c": 8.229, "beta": 101.05}, "sites": [["Pb", "4e", 0, 0.079, 0.25], ["H", "8f", 0.0579, 0.3406, 0.5635], ["H", "8f", 0.1121, 0.0323, 0.6496], ["H", "8f", 0.1441, 0.393, 0.3927], ["H", "8f", 0.1899, 0.0875, 0.7738], ["H", "8f", 0.2218, 0.4499, 0.5145], ["H", "8f", 0.2452, 0.2027, 0.2057], ["C", "8f", 0.123, 0.2887, 0.0117], ["C", "8f", 0.1363, 0.0932, 0.1189], ["C", "8f", 0.1541, 0.4534, 0.9747], ["C", "8f", 0.1802, 0.063, 0.1888], ["C", "8f", 0.1979, 0.4219, 0.0441], ["C", "8f", 0.211, 0.2268, 0.1513], ["P", "8f", 0.0664, 0.3303, 0.9231], ["O", "8f", 0.0391, 0.1713, 0.0136], ["O", "8f", 0.0568, 0.2737, 0.7395], ["O", "8f", 0.0575, 0.3869, 0.4432]], "relaxed_in": "r²SCAN+rVV10", "starting_structure": "a measured one from the Crystallography Open Database"}, "values": {"band_gap_eV": 5.36, "gap_type": "indirect, but nearly direct", "valence_top_at": "zone-boundary point k = (0.5, 0.5, 0)", "conduction_bottom_at": "near k = (0.21, 0.37, −0.04)", "least_direct_gap_eV": 5.37, "least_direct_gap_at": "near k = (0, 0.44, 0)", "band_gap_with_spin_orbit_eV": 5.34, "least_direct_gap_with_spin_orbit_eV": 5.36}, "ground_state": {"method": "r²SCAN+rVV10", "program": "dft", "energy_above_hull_meV_per_atom": 120, "band_gap_eV": 4.56, "band_gap_with_spin_orbit_eV": 4.54, "magnetic_order": "none"}, "notes_on_the_results": {"notes": ["At their nearest, the two edges' k-points lie 0.17 Å⁻¹ apart."]}, "run_times": {"this_property": ["HSE06 single point with band energies (66 atoms, 15 k-points, bands at 10 k-points): 37 s on 32 vCPUs (AMD EPYC).", "HSE06 single point with band energies (66 atoms, 6 k-points, bands at 4 k-points): 33 s on 16 vCPUs (AMD EPYC).", "HSE06+SOC single point with band energies (66 atoms, 6 k-points, bands at 4 k-points): 4.2 min on 32 vCPUs (AMD EPYC).", "Together these used 2.7 vCPU-hours."]}}